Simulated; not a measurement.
{"formula": "Pd2Au3Bi2", "space_group": "P-1", "property": "optical response and colour of a metal", "method": {"name": "r²SCAN", "program": "dft", "known_error": "In our tests on 21 metals, its reflectance near 633 nm missed the measured one by 4 percentage points in the median, but by 19 to 28 in copper, TiN and AuAl₂, and in an earlier test by 38 in VN."}, "notes": ["The spectrum is that of independent particles, without local fields or spin–orbit coupling. The free electrons' damping isn't calculated, but taken as 0.1 eV. The transitions between bands are smeared by 0.1 eV, and their lifetimes, which would smooth peaks and dips, are left out.", "A reflectance is a flat surface's at normal incidence, and the colour is that of its mirror reflection in daylight. They and ε are means over polarisations. The film is free-standing and has that mean ε, and the sunlight is AM1.5G. The sphere is far smaller than the wavelength, and a value for a range is a mean over photon energy.", "r²SCAN puts the filled d bands of Au too high, so any transitions from them begin too low, in a true metal by some tenths of an eV.", "The lowest plasmon is taken as the first energy at which ε₁ rises through zero with an ε₂ under 2, or under 5 if that zero is sharp. The strongest peak of energy loss can lie far higher. Over 8 eV ε₁ often grazes zero, so the plasmon can be many eV wide, and another zero could have counted. Its energy hasn't been tested against measurement."], "structure": {"cell": {"a": 4.356, "b": 5.384, "c": 6.703, "alpha": 104.34, "beta": 94.1, "gamma": 107.74}, "sites": [["Pd", "2i", 0.1554, 0.2501, 0.4446], ["Au", "1a", 0, 0, 0], ["Au", "2i", 0.357, 0.6892, 0.8172], ["Bi", "2i", 0.3028, 0.7249, 0.2791]], "relaxed_in": "r²SCAN", "starting_structure": "a calculated one from the Alexandria database"}, "values": {"unscreened_plasma_energy_of_free_electrons_eV": 4.97, "least_unscreened_plasma_energy_over_polarisations_eV": 4.23, "polarisation_of_plasmon_and_onset": "in the direction in which the crystal conducts best", "lowest_plasmon_eV": 11.2, "interband_onset_eV": null, "reflectance_percent": {"450 nm": 57, "550 nm": 61, "633 nm": 61, "650 nm": 61}, "permittivity_at_633_nm": {"ε1": -5.5, "ε2": 24}, "interband_ε2": {"0.5 eV": 68, "0.75 eV": 51, "1 eV": 42, "1.25 eV": 31, "1.5 eV": 27, "2 eV": 23, "3 eV": 13, "5 eV": 6.6}, "plasmonic_quality_−ε1/ε2_at_633_nm": 0.23, "colour_CIELAB": {"L*": 82, "a*": 0, "b*": 3, "C*": 3}, "sunlight_absorbed_by_an_opaque_piece_percent": 36, "daylight_through_a_10_nm_film_percent": 21, "width_of_hyperbolic_range_eV": 0.0, "absorption_of_a_small_sphere_in_water_um2_per_um3": {"400 to 700 nm": 15, "700 to 1350 nm": 4.6}, "mean_interband_ε2_from_800_to_2500_nm": 42}, "ground_state": {"method": "r²SCAN", "program": "dft", "energy_above_hull_meV_per_atom": 87, "magnetic_order": "none"}, "notes_on_the_results": {"notes": ["The free electrons' plasma energy is 4.97 eV (5.4 at 15° from a, 5.2 at 13° from c and 4.2 at 43° from b). The plasmon is given for light polarised in the direction in which the crystal conducts best. With the transitions between bands, the lowest plasmon lies at 11.20 eV, where that polarisation's ε₁ rises through zero and ε₂, with the free electrons' part, is 1.6.", "For light polarised in the direction in which the crystal conducts best, the ε₂ of the transitions between bands is already over 1 at 0.3 eV, the lowest energy that is looked at, so no onset is given. A clear window, in which it stays under 1 just above the plasmon, is looked for only where the plasmon lies under 5 eV.", "At 633 nm, depending on the polarisation, the reflectance runs from 56 to 64%, a contrast of 7 points by the unrounded values.", "The absorption of a small sphere of it in water has no strong, clear peak between 0.5 and 5 eV, but rises to 79 μm² per μm³ by 5 eV. The sphere's plasmon needs ε₁ near −3.5 and a small ε₂."]}, "run_times": {"this_property": ["r²SCAN single point with independent-particle optics (7 atoms, 432 k-points, 108-point k-mesh for the optics, 115 bands, k·p interpolation between the k-points): 58 s on 16 vCPUs (Intel Xeon)."]}}